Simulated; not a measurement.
{"series": "Core levels after adsorption of the dimethylaminosilanes on Ir(111), with a quarter layer of O in fcc hollows (2×2)", "what_changes": "the number of amino groups", "about": "These values are gathered from the members' own records, and the series may have further members that aren't given here. A pair of members is compared in the methods that have both. The methods disagree on it if two put it in opposite orders, each by more than any stated margin, and it's otherwise too close to tell if one is within that margin. Signs are counted likewise. A percentage is null where the mean size is within the margin. Agreement between methods doesn't show that they're right.", "quantities": [{"quantity": "Si 2p3/2 binding energy from the Fermi level, in eV", "methods_and_checks": ["Plane-wave PAW DFT in VASP 6.6.1, as the difference of total energies with and without a core hole, corrected on a surface for the hole's periodic images. Each functional takes the same structure, which r²SCAN+rVV10 in our DFT code relaxed, mostly from a learned potential's proposal. Each element's binding energies are tied to one measured line, so the functionals' agreement on their size shows little, and it's their changes between members that test them. The runs have a frozen core, and on our test molecules r²SCAN's 2p shifts of Al, Si, P and S were on average 6 to 7% larger than all-electron PySCF's, by up to 0.6 eV, and some metals' were off by as large a share or more. A small shift whose initial- and final-state parts nearly cancel can be off by a larger one. A member with unlike atoms of an element gives the sort that its note names. Unless the quantity names an element, that atom can be of another element from one member to the next, as the one that binds comes first. Outside metals each face has its own zero, its vacuum level, so a change of binding energy between faces includes that of their potentials, and spectra wouldn't show it as it stands. Members can differ in their site and coverage, and their own records have the known errors."], "members": [{"member": "SiH3(NMe2)", "note": "2p3/2 of Si in SiH3(NMe2), bonded to 3 H and N; its sort is unchecked against measurements", "r²SCAN": 100.61, "RPBE": 100.68, "PBEsol": 100.56}, {"member": "SiH2(NMe2)2", "note": "2p3/2 of Si in SiH2(NMe2)2, bonded to 2 H and 2 N; its sort is unchecked against measurements", "r²SCAN": 100.91, "RPBE": 100.91, "PBEsol": 100.83}, {"member": "SiH(NMe2)3", "note": "2p3/2 of Si in SiH(NMe2)3, bonded to 3 N and H; its sort is unchecked against measurements", "r²SCAN": 100.97, "RPBE": 100.94, "PBEsol": 100.88}], "agreement": {"margin": 0.1, "all methods": {"on_each_member's_sign": {"agree": 3, "disagree": 0}, "on_each_pair's_order": {"agree": 2, "disagree": 0, "too_close_to_tell": 1}}, "RPBE against r²SCAN": {"on_each_member's_sign": {"agree": 3, "disagree": 0}, "on_each_pair's_order": {"agree": 2, "disagree": 0, "too_close_to_tell": 1}, "mean_difference": 0.0133, "mean_absolute_difference_as_percent_of_the_mean_size": 0.0, "mean_absolute_difference_in_changes_between_members_as_percent_of_their_mean_size": 27.8}, "PBEsol against r²SCAN": {"on_each_member's_sign": {"agree": 3, "disagree": 0}, "on_each_pair's_order": {"agree": 2, "disagree": 0, "too_close_to_tell": 1}, "mean_difference": -0.0733, "mean_absolute_difference_as_percent_of_the_mean_size": 0.1, "mean_absolute_difference_in_changes_between_members_as_percent_of_their_mean_size": 11.1}}}, {"quantity": "shift of the named atom's line from the free molecule's, in eV", "methods_and_checks": ["Plane-wave PAW DFT in VASP 6.6.1, as the difference of total energies with and without a core hole, corrected on a surface for the hole's periodic images. Each functional takes the same structure, which r²SCAN+rVV10 in our DFT code relaxed, mostly from a learned potential's proposal. Each element's binding energies are tied to one measured line, so the functionals' agreement on their size shows little, and it's their changes between members that test them. The runs have a frozen core, and on our test molecules r²SCAN's 2p shifts of Al, Si, P and S were on average 6 to 7% larger than all-electron PySCF's, by up to 0.6 eV, and some metals' were off by as large a share or more. A small shift whose initial- and final-state parts nearly cancel can be off by a larger one. A member with unlike atoms of an element gives the sort that its note names. Unless the quantity names an element, that atom can be of another element from one member to the next, as the one that binds comes first. Outside metals each face has its own zero, its vacuum level, so a change of binding energy between faces includes that of their potentials, and spectra wouldn't show it as it stands. Members can differ in their site and coverage, and their own records have the known errors."], "members": [{"member": "SiH3(NMe2)", "note": "2p3/2 of Si in SiH3(NMe2), bonded to 3 H and N; counted from free SiH3(NMe2)'s Si bonded to 3 H and N; its sort is unchecked against measurements", "r²SCAN": -0.39, "RPBE": -0.51, "PBEsol": -0.38}, {"member": "SiH2(NMe2)2", "note": "2p3/2 of Si in SiH2(NMe2)2, bonded to 2 H and 2 N; counted from free SiH2(NMe2)2's Si bonded to 2 H and 2 N; its sort is unchecked against measurements", "r²SCAN": 0.28, "RPBE": 0.12, "PBEsol": 0.29}, {"member": "SiH(NMe2)3", "note": "2p3/2 of Si in SiH(NMe2)3, bonded to 3 N and H; counted from free SiH(NMe2)3's Si bonded to H and 3 N; its sort is unchecked against measurements", "r²SCAN": 0.52, "RPBE": 0.35, "PBEsol": 0.53}], "agreement": {"margin": 0.1, "all methods": {"on_each_member's_sign": {"agree": 3, "disagree": 0}, "on_each_pair's_order": {"agree": 3, "disagree": 0}}, "RPBE against r²SCAN": {"on_each_member's_sign": {"agree": 3, "disagree": 0}, "on_each_pair's_order": {"agree": 3, "disagree": 0}, "mean_difference": -0.15, "mean_absolute_difference_as_percent_of_the_mean_size": 37.8, "mean_absolute_difference_in_changes_between_members_as_percent_of_their_mean_size": 5.5}, "PBEsol against r²SCAN": {"on_each_member's_sign": {"agree": 3, "disagree": 0}, "on_each_pair's_order": {"agree": 3, "disagree": 0}, "mean_difference": 0.01, "mean_absolute_difference_as_percent_of_the_mean_size": 2.5, "mean_absolute_difference_in_changes_between_members_as_percent_of_their_mean_size": 0.0}}}, {"quantity": "N 1s binding energy from the Fermi level, in eV", "methods_and_checks": ["Plane-wave PAW DFT in VASP 6.6.1, as the difference of total energies with and without a core hole, corrected on a surface for the hole's periodic images. Each functional takes the same structure, which r²SCAN+rVV10 in our DFT code relaxed, mostly from a learned potential's proposal. Each element's binding energies are tied to one measured line, so the functionals' agreement on their size shows little, and it's their changes between members that test them. The runs have a frozen core, and on our test molecules r²SCAN's 2p shifts of Al, Si, P and S were on average 6 to 7% larger than all-electron PySCF's, by up to 0.6 eV, and some metals' were off by as large a share or more. A small shift whose initial- and final-state parts nearly cancel can be off by a larger one. A member with unlike atoms of an element gives the sort that its note names. Unless the quantity names an element, that atom can be of another element from one member to the next, as the one that binds comes first. Outside metals each face has its own zero, its vacuum level, so a change of binding energy between faces includes that of their potentials, and spectra wouldn't show it as it stands. Members can differ in their site and coverage, and their own records have the known errors."], "members": [{"member": "SiH3(NMe2)", "note": "1s of N in SiH3(NMe2), bonded to 2 C and Si, and to Ir of the surface; its sort is unchecked against measurements", "r²SCAN": 399.07, "RPBE": 399.17, "PBEsol": 399.26}, {"member": "SiH2(NMe2)2", "note": "1s of N in SiH2(NMe2)2, bonded to 2 C and Si; its sort is unchecked against measurements", "r²SCAN": 398.47, "RPBE": 398.56, "PBEsol": 398.59}, {"member": "SiH(NMe2)3", "note": "1s of N in SiH(NMe2)3, bonded to 2 C and Si; its sort is unchecked against measurements", "r²SCAN": 398.52, "RPBE": 398.58, "PBEsol": 398.66}], "agreement": {"margin": 0.1, "all methods": {"on_each_member's_sign": {"agree": 3, "disagree": 0}, "on_each_pair's_order": {"agree": 2, "disagree": 0, "too_close_to_tell": 1}}, "RPBE against r²SCAN": {"on_each_member's_sign": {"agree": 3, "disagree": 0}, "on_each_pair's_order": {"agree": 2, "disagree": 0, "too_close_to_tell": 1}, "mean_difference": 0.0833, "mean_absolute_difference_as_percent_of_the_mean_size": 0.0, "mean_absolute_difference_in_changes_between_members_as_percent_of_their_mean_size": 6.7}, "PBEsol against r²SCAN": {"on_each_member's_sign": {"agree": 3, "disagree": 0}, "on_each_pair's_order": {"agree": 2, "disagree": 0, "too_close_to_tell": 1}, "mean_difference": 0.15, "mean_absolute_difference_as_percent_of_the_mean_size": 0.0, "mean_absolute_difference_in_changes_between_members_as_percent_of_their_mean_size": 11.7}}}, {"quantity": "C 1s binding energy from the Fermi level, in eV", "methods_and_checks": ["Plane-wave PAW DFT in VASP 6.6.1, as the difference of total energies with and without a core hole, corrected on a surface for the hole's periodic images. Each functional takes the same structure, which r²SCAN+rVV10 in our DFT code relaxed, mostly from a learned potential's proposal. Each element's binding energies are tied to one measured line, so the functionals' agreement on their size shows little, and it's their changes between members that test them. The runs have a frozen core, and on our test molecules r²SCAN's 2p shifts of Al, Si, P and S were on average 6 to 7% larger than all-electron PySCF's, by up to 0.6 eV, and some metals' were off by as large a share or more. A small shift whose initial- and final-state parts nearly cancel can be off by a larger one. A member with unlike atoms of an element gives the sort that its note names. Unless the quantity names an element, that atom can be of another element from one member to the next, as the one that binds comes first. Outside metals each face has its own zero, its vacuum level, so a change of binding energy between faces includes that of their potentials, and spectra wouldn't show it as it stands. Members can differ in their site and coverage, and their own records have the known errors."], "members": [{"member": "SiH3(NMe2)", "note": "1s of C in SiH3(NMe2), bonded to 3 H and N; its sort is unchecked against measurements", "r²SCAN": 285.06, "RPBE": 285.12, "PBEsol": 285.04}, {"member": "SiH2(NMe2)2", "note": "1s of C in SiH2(NMe2)2, bonded to 3 H and N; its sort is unchecked against measurements", "r²SCAN": 285.27, "RPBE": 285.34, "PBEsol": 285.2}, {"member": "SiH(NMe2)3", "note": "1s of C in SiH(NMe2)3, bonded to 3 H and N; its sort is unchecked against measurements", "r²SCAN": 285.19, "RPBE": 285.23, "PBEsol": 285.14}], "agreement": {"margin": 0.1, "all methods": {"on_each_member's_sign": {"agree": 3, "disagree": 0}, "on_each_pair's_order": {"agree": 1, "disagree": 0, "too_close_to_tell": 2}}, "RPBE against r²SCAN": {"on_each_member's_sign": {"agree": 3, "disagree": 0}, "on_each_pair's_order": {"agree": 2, "disagree": 0, "too_close_to_tell": 1}, "mean_difference": 0.0567, "mean_absolute_difference_as_percent_of_the_mean_size": 0.0, "mean_absolute_difference_in_changes_between_members_as_percent_of_their_mean_size": 14.3}, "PBEsol against r²SCAN": {"on_each_member's_sign": {"agree": 3, "disagree": 0}, "on_each_pair's_order": {"agree": 1, "disagree": 0, "too_close_to_tell": 2}, "mean_difference": -0.0467, "mean_absolute_difference_as_percent_of_the_mean_size": 0.0, "mean_absolute_difference_in_changes_between_members_as_percent_of_their_mean_size": 23.8}}}, {"quantity": "shift from the substrate's own line, of a surface atom that the species has changed, in eV", "methods_and_checks": ["Plane-wave PAW DFT in VASP 6.6.1, as the difference of total energies with and without a core hole, corrected on a surface for the hole's periodic images. Each functional takes the same structure, which r²SCAN+rVV10 in our DFT code relaxed, mostly from a learned potential's proposal. Each element's binding energies are tied to one measured line, so the functionals' agreement on their size shows little, and it's their changes between members that test them. The runs have a frozen core, and on our test molecules r²SCAN's 2p shifts of Al, Si, P and S were on average 6 to 7% larger than all-electron PySCF's, by up to 0.6 eV, and some metals' were off by as large a share or more. A small shift whose initial- and final-state parts nearly cancel can be off by a larger one. A member with unlike atoms of an element gives the sort that its note names. Unless the quantity names an element, that atom can be of another element from one member to the next, as the one that binds comes first. Outside metals each face has its own zero, its vacuum level, so a change of binding energy between faces includes that of their potentials, and spectra wouldn't show it as it stands. Members can differ in their site and coverage, and their own records have the known errors."], "members": [{"member": "SiH3(NMe2)", "note": "4f7/2 of surface Ir bonded to 9 Ir, and to N of the species; its sort is unchecked against measurements", "r²SCAN": -0.41, "RPBE": -0.42, "PBEsol": -0.4}, {"member": "SiH2(NMe2)2", "note": "4f7/2 of surface Ir bonded to H and 9 Ir; its sort is unchecked against measurements", "r²SCAN": -0.36, "RPBE": -0.36, "PBEsol": -0.37}, {"member": "SiH(NMe2)3", "note": "4f7/2 of surface Ir bonded to H and 9 Ir; its sort is unchecked against measurements", "r²SCAN": -0.41, "RPBE": -0.41, "PBEsol": -0.41}], "agreement": {"margin": 0.1, "all methods": {"on_each_member's_sign": {"agree": 3, "disagree": 0}, "on_each_pair's_order": {"agree": 0, "disagree": 0, "too_close_to_tell": 3}}, "RPBE against r²SCAN": {"on_each_member's_sign": {"agree": 3, "disagree": 0}, "on_each_pair's_order": {"agree": 0, "disagree": 0, "too_close_to_tell": 3}, "mean_difference": -0.00333, "mean_absolute_difference_as_percent_of_the_mean_size": 0.8, "mean_absolute_difference_in_changes_between_members_as_percent_of_their_mean_size": null}, "PBEsol against r²SCAN": {"on_each_member's_sign": {"agree": 3, "disagree": 0}, "on_each_pair's_order": {"agree": 0, "disagree": 0, "too_close_to_tell": 3}, "mean_difference": 0.0, "mean_absolute_difference_as_percent_of_the_mean_size": 1.7, "mean_absolute_difference_in_changes_between_members_as_percent_of_their_mean_size": null}}}]}